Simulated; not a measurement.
{"formula": "Er2Ni2Pb", "space_group": "Cmmm", "property": "optical response and colour of a metal", "method": {"name": "r²SCAN", "program": "our DFT code", "known_error": "In our tests on 21 metals, its reflectance near 633 nm missed the measured one by 4 percentage points in the median, but by 19 to 28 in copper, TiN and AuAl₂, and in an earlier test by 38 in VN."}, "notes": ["The spectrum is that of independent particles, without local fields or spin–orbit coupling. The free electrons' damping isn't calculated, but taken as 0.1 eV. The transitions between bands are smeared by 0.1 eV, and their lifetimes, which would smooth peaks and dips, are left out.", "A reflectance is a flat surface's at normal incidence, and the colour is that of its mirror reflection in daylight. They and ε are means over polarisations. The film is free-standing and has that mean ε, and the sunlight is AM1.5G. The sphere is far smaller than the wavelength, and a value for a range is a mean over photon energy.", "The 4f electrons of Er are held in the core, so every transition from or to them is missing.", "The lowest plasmon is taken as the first energy at which ε₁ rises through zero with an ε₂ under 2, or under 5 if that zero is sharp. The strongest peak of energy loss can lie far higher. Over 8 eV ε₁ often grazes zero, so the plasmon can be many eV wide, and another zero could have counted. Its energy hasn't been tested against measurement.", "The remaining notes are on the crystal's structure and ground state.", "Er is calculated as trivalent, with its 4f electrons held in the core, so their moment and levels are left out. Its PAW file is pslibrary's, regenerated with an added f projector that was set by agreement with VASP.", "The ground state's values with spin–orbit coupling are our DFT code's without it, plus the changes that VASP finds in r²SCAN, since our DFT code can't add it with our PAW files that hold 4f electrons in the core."], "caution": "The crystal's structure or ground state is in some doubt; see the notes after the results.", "structure": {"cell": {"a": 3.943, "b": 14.042, "c": 3.621}, "sites": [["Er", "4i", 0, 0.1409, 0], ["Ni", "4j", 0, 0.2992, 0.5], ["Pb", "2c", 0.5, 0, 0.5]], "relaxed_in": "r²SCAN", "starting_structure": "a calculated one from the Open Quantum Materials Database"}, "values": {"unscreened_plasma_energy_of_free_electrons_eV": 4.77, "least_unscreened_plasma_energy_over_polarisations_eV": 2.7, "polarisation_of_plasmon_and_onset": "along c", "lowest_plasmon_eV": 13.96, "interband_onset_eV": null, "reflectance_percent": {"450 nm": 53, "550 nm": 49, "633 nm": 54, "650 nm": 55}, "permittivity_at_633_nm": {"ε1": -2.2, "ε2": 16}, "interband_ε2": {"0.5 eV": 55, "0.75 eV": 42, "1 eV": 22, "1.25 eV": 21, "1.5 eV": 21, "2 eV": 15, "3 eV": 15, "5 eV": 7.0}, "plasmonic_quality_−ε1/ε2_at_633_nm": 0.14, "colour_CIELAB": {"L*": 76, "a*": 4, "b*": -1, "C*": 4}, "sunlight_absorbed_by_an_opaque_piece_percent": 41, "daylight_through_a_10_nm_film_percent": 30, "width_of_hyperbolic_range_eV": 0.0, "absorption_of_a_small_sphere_in_water_um2_per_um3": {"400 to 700 nm": 16, "700 to 1350 nm": 6.0}, "mean_interband_ε2_from_800_to_2500_nm": 30}, "ground_state": {"method": "r²SCAN", "program": "our DFT code", "energy_above_hull_meV_per_atom": 0, "magnetic_order_without_4f_moments": "none"}, "notes_on_the_results": {"notes": ["The free electrons' plasma energy is 4.77 eV (5.3 along a, 2.7 along b and 5.7 along c). The plasmon is given for light polarised along c, where the crystal conducts best. With the transitions between bands, the lowest plasmon lies at 13.96 eV, where that polarisation's ε₁ rises through zero and ε₂, with the free electrons' part, is 0.58.", "Up to 8 eV, the mean ε₂ of the transitions between bands has a local peak of 17 at 2.6 eV. For light polarised along c, the ε₂ of the transitions between bands is already over 1 at 0.3 eV, the lowest energy that is looked at, so no onset is given. A clear window, in which it stays under 1 just above the plasmon, is looked for only where the plasmon lies under 5 eV.", "At 633 nm, by axis, ε is −0.78 + 14i along a, 4.4 + 18i along b and −10 + 15i along c. Depending on the polarisation, it reflects 49% along a, 49% along b and 65% along c, a contrast of 17 points by the unrounded values.", "The absorption of a small sphere of it in water has no strong, clear peak between 0.5 and 5 eV, but rises to 78 μm² per μm³ by 5 eV. The sphere's plasmon needs ε₁ near −3.5 and a small ε₂.", "From 1.10 eV to 2.99 eV, ε₁ is negative for one polarisation and positive for another. But to count as hyperbolic it has to be larger in size than ε₂ in both, and no such range is 0.05 eV wide. Within that stretch it comes nearest at 2.23 eV, where ε is 0.86 + 14i along a, 7.2 + 15i along b and −6.1 + 13i along c.", "The remaining notes are on the crystal's structure and ground state.", "Learned potentials relaxed some other structures of this formula and put them higher, and DFT didn't calculate them, so one may still be lower."]}, "run_times": {"this_property": ["Our DFT code, r²SCAN single point with independent-particle optics (5 atoms, 540 k-points, 50 empty bands): 6.0 min on 4 vCPUs (AMD EPYC)."]}}